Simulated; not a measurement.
{"formula": "AgRhSe4", "space_group": "P2/m", "property": "electric field gradients and quadrupole couplings", "method": {"name": "r²SCAN", "program": "dft", "known_error": "In our tests on 74 crystals, 83 quadrupole couplings of various elements lay typically 10% from the measured ones, and within 25% four times in five, though small ones can be far off."}, "notes": ["The gradients are for atoms at rest. Vzz is the tensor's principal value of largest size. A site's number counts its element's sites in the structure's order.", "The remaining notes are on the crystal's structure and ground state.", "r²SCAN puts Cu's and Ag's filled d levels too high, so such a compound's gap is typically 0.6 to 1.1 eV too narrow, and can close."], "caution": "Some of these results are doubtful; see the notes after them.", "structure": {"cell": {"a": 4.875, "b": 3.75, "c": 7.198, "beta": 92.73}, "sites": [["Ag", "1a", 0, 0, 0], ["Rh", "1f", 0, 0.5, 0.5], ["Se", "2m", 0.2966, 0, 0.3962], ["Se", "2n", 0.2161, 0.5, 0.8191]], "relaxed_in": "r²SCAN", "starting_structure": "a calculated one from the Alexandria database"}, "values": {"sites": {"Ag": {"Vzz_1e21_V_per_m2": 7.34, "asymmetry": 0.3, "Vzz_axis": "at 90° to its shortest bond (to Se)"}, "Rh": {"Vzz_1e21_V_per_m2": 2.69, "asymmetry": 0.56}, "Se1": {"Vzz_1e21_V_per_m2": 34.5, "asymmetry": 0.32}, "Se2": {"Vzz_1e21_V_per_m2": 12.0, "asymmetry": 0.97}}}, "ground_state": {"method": "r²SCAN", "program": "dft", "energy_above_hull_meV_per_atom": 34, "magnetic_order": "none"}, "notes_on_the_results": {"notes": ["By Löwdin's projections, Ag's d orbitals hold 9.64 electrons, and dxy + dx²−y² − (dxz + dyz)/2 − dz² is −0.25, with z along the axis of Vzz. These counts move charge from anions to cations, so they compare only between sites with like neighbours, and to about 0.03 electron. A positive imbalance makes Vzz more positive, but uneven p orbitals, which aren't counted, often outweigh it.", "At Rh, Se1 and Se2, a coarser mesh of k-points may change the gradient by up to a quarter, or by 0.04 × 10²¹ V/m² where it is small.", "Where the asymmetry is near 1, Vzz's sign and axis say little."]}, "run_times": {"this_property": ["r²SCAN single point with electric field gradients, 2 runs (6 atoms): 15 s (1,386 k-points) and 28 s (2,880 k-points) on 16 vCPUs (AMD EPYC).", "r²SCAN single point (6 atoms, 660 k-points): 33 s on 4 vCPUs (AMD EPYC).", "Together these used 14 vCPU-minutes."]}}